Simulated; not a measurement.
{"series": "The residual resistivity of carbides with Cu on sites of the other element, about 3 for each 100 of all the crystal's sites", "what_changes": "the host", "about": "These values are gathered from the members' own records, and the series may have further members that aren't given here. A pair of members is compared in the methods that have both. The methods disagree on it if two put it in opposite orders, each by more than any stated margin, and it's otherwise too close to tell if one is within that margin. Signs are counted likewise. A percentage is null where the mean size is within the margin. Agreement between methods doesn't show that they're right.", "quantities": [{"quantity": "the residual resistivity, in µΩ·cm", "methods_and_checks": ["The Kubo–Greenwood formula on plane-wave DFT in VASP, with our own extrapolation from an added scattering rate η to none, in three random supercells of about 200 sites, with their atoms at rest after relaxations by a learned potential and then PBEsol. The cells' scatter leaves a value unsure by several per cent or more, in all the methods alike, so close members' order is unsure. We didn't calculate whether a crystal would hold so much disorder. We compared about 680 of our results with about 3 defects for each 100 sites, in PBEsol, with the dilute limit by another method and program, which they needn't match exactly. In hosts with ample carriers, about 530 defects with no spin gave a median of 0.99 times that limit, with four fifths between 0.78 and 1.22 times, and all between 0.3 and 2.5. Another 70 weak scatterers, whose limit is under 5 µΩ·cm, gave 0.8 to 2.3 times, and 34 that were run with spin 0.2 to 1.9. In semimetals and other hosts with few carriers, 46 gave 0.1 to 3.3 times. That leaves out the cases that we call unresolved and ten whose guests lay in another place, and no larger amount was compared. The functionals share these errors, so their spread is no bound on them. This method narrowly passed its lab check on crystals. r²SCAN (or PBEsol, for three with moments) was off by a factor of 1.32 on average, where our limit for passing is 1.35, against the measured residual resistivities of 21 crystals with 2 to 26% of vacancies or solutes. It gave 0.6 to 1.3 times the measured value, but 3.5 times for one nitride whose perfect crystal is unstable. It put in the right order all ten pairs that differ only in amount, and whose measured values differ by over 20%. None had interstitials or exchanged atoms, and none was of NiAl, TiN, Ru, Mo, Rh or Ir."], "members": [{"member": "TaC (rock salt), with 2.9 for each 100 of all its sites, which is 6% of its Ta sites", "r²SCAN": 33.0, "PBEsol": 32.9, "LDA": 33.1}, {"member": "WC (WC type), with 2.9 for each 100 of all its sites, which is 6% of its W sites", "r²SCAN": 281.0, "PBEsol": 264.0, "LDA": 256.0}], "agreement": {"margin": 2.0, "all methods": {"on_each_member's_sign": {"agree": 2, "disagree": 0}, "on_each_pair's_order": {"agree": 1, "disagree": 0}}, "PBEsol against r²SCAN": {"on_each_member's_sign": {"agree": 2, "disagree": 0}, "on_each_pair's_order": {"agree": 1, "disagree": 0}, "mean_difference": -8.55, "mean_absolute_difference_as_percent_of_the_mean_size": 5.4, "mean_absolute_difference_in_changes_between_members_as_percent_of_their_mean_size": 6.8}, "LDA against r²SCAN": {"on_each_member's_sign": {"agree": 2, "disagree": 0}, "on_each_pair's_order": {"agree": 1, "disagree": 0}, "mean_difference": -12.4, "mean_absolute_difference_as_percent_of_the_mean_size": 8.0, "mean_absolute_difference_in_changes_between_members_as_percent_of_their_mean_size": 10.1}}}]}